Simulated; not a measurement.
{"formula": "C9H6DyN3O7", "space_group": "P-1", "property": "one free layer's structure and bands, and the energy to peel it off the crystal", "method": {"name": "r²SCAN+rVV10, with HSE06 for the gap that is marked so", "program": "our DFT code", "known_error": "In our tests its exfoliation energies lay within the wide scatter of measurements for three crystals and 35% under the one measurement for a fourth, the gaps of 11 monolayers were on average a fifth narrower than tunnelling spectra give on a substrate (which itself narrows them), and the ionisation energies of three dichalcogenides were within 0.15 eV of the usual values on a substrate, so that with the narrow gaps their affinities came out 0.4 to 0.6 eV too large, while wide-gap BN's ionisation energy was 1.5 eV too small. Those tests were all without HSE06."}, "notes": ["The layers touch through hydrogen atoms and may be held by hydrogen bonds, which hold none of the crystals in our tests.", "Here k is in the reciprocal vectors of the layer's cell.", "The band edges leave out the 4f levels of Dy, which may really lie in the gap and set the ionisation energy or the affinity.", "The layer's values leave out spin–orbit coupling.", "The shortest contact between the crystal's layers is O–H.", "The layer was relaxed with about 14 Å of vacuum between its images, keeping its symmetry, and wasn't tested for distortions or unstable vibrations. Its cell is converged to about 0.3% by its stress, with any steps made between relaxations in fixed cells.", "The space group and the ground state are the bulk crystal's, as are the sizes of the errors in the later notes, though their warnings about the method hold for the layer too.", "The remaining notes are on the crystal's structure and ground state.", "Dy is calculated as trivalent, with its 4f electrons held in the core, so their moment and levels are left out. Its PAW file is pslibrary's, regenerated with an added f projector that was set by agreement with VASP.", "The gap in r²SCAN+rVV10 is usually too narrow, but the 4f levels that are left out, above all Pr's and Tb's, can really lie inside a wide gap, and make the real one narrower still."], "caution": "Some of these results are doubtful; see the notes after them.", "values": {"exfoliation_energy_meV_per_Å2": 43.5, "exfoliation_energy_meV_per_atom": 44, "layer_band_gap_eV": 2.5, "layer_gap_is_direct": null, "layer_least_direct_gap_eV": 2.5, "layer_least_direct_gap_at": "k = (0.5, 0)", "layer_band_gap_hse06_eV": 3.36, "layer_ionisation_energy_eV": 5.66, "layer_electron_affinity_eV": 3.16, "layer_magnetic_order_without_4f_moments": "none", "layer_thickness_between_outermost_nuclei_Å": 13.62, "layer_strain_when_freed_percent": {"least": -1.4, "greatest": -0.1}, "layer_spacing_in_the_crystal_Å": 9.91, "shortest_contact_between_layers_Å": 1.8}, "structure": {"free_layer": {"layer_group_in_its_standard_setting": "p-1", "cell": {"a": 6.978, "b": 7.635, "gamma": 102.95}, "columns": ["element", "x", "y", "height_Å"], "atoms": [["Dy", 0.8107, 0.804, -0.775], ["Dy", 0.1893, 0.196, 0.775], ["C", 0.886, 0.9968, -5.821], ["C", 0.8269, 0.8144, -5.585], ["C", 0.0045, 0.3073, -4.899], ["C", 0.9468, 0.1113, -4.74], ["C", 0.823, 0.7521, -4.269], ["C", 0.9482, 0.0364, -3.467], ["C", 0.0172, 0.1522, -2.336], ["C", 0.5115, 0.0515, -0.676], ["C", 0.1002, 0.5524, -0.275], ["C", 0.8998, 0.4476, 0.275], ["C", 0.4885, 0.9485, 0.676], ["C", 0.9828, 0.8478, 2.336], ["C", 0.0518, 0.9636, 3.467], ["C", 0.1769, 0.2479, 4.269], ["C", 0.0532, 0.8887, 4.74], ["C", 0.9955, 0.6927, 4.899], ["C", 0.1731, 0.1856, 5.585], ["C", 0.114, 0.0032, 5.821], ["O", 0.9997, 0.3893, -5.949], ["O", 0.5254, 0.6313, -1.909], ["O", 0.616, 0.9995, -1.545], ["O", 0.0216, 0.0789, -1.156], ["O", 0.1014, 0.6916, -0.94], ["O", 0.4237, 0.1766, -0.792], ["O", 0.7532, 0.5113, -0.004], ["O", 0.2468, 0.4887, 0.004], ["O", 0.5763, 0.8234, 0.792], ["O", 0.8986, 0.3084, 0.94], ["O", 0.9784, 0.9211, 1.156], ["O", 0.384, 0.0005, 1.545], ["O", 0.4746, 0.3687, 1.909], ["O", 0.0003, 0.6107, 5.949], ["N", 0.064, 0.3946, -3.72], ["N", 0.8826, 0.8591, -3.23], ["N", 0.0719, 0.3255, -2.476], ["N", 0.9281, 0.6745, 2.476], ["N", 0.1174, 0.1408, 3.23], ["N", 0.936, 0.6054, 3.72], ["H", 0.8866, 0.0539, -6.812], ["H", 0.7817, 0.7191, -6.386], ["H", 0.7673, 0.6109, -4.046], ["H", 0.1084, 0.5299, -3.759], ["H", 0.4503, 0.7201, -2.114], ["H", 0.4396, 0.5501, -1.287], ["H", 0.5604, 0.4499, 1.287], ["H", 0.5497, 0.2799, 2.114], ["H", 0.8916, 0.4701, 3.759], ["H", 0.2326, 0.3891, 4.046], ["H", 0.2183, 0.2809, 6.386], ["H", 0.1134, 0.9461, 6.812]], "relaxed_in": "r²SCAN+rVV10"}, "bulk_crystal": {"cell": {"a": 6.988, "b": 7.724, "c": 10.147, "alpha": 92.06, "beta": 101.42, "gamma": 102.42}, "sites": [["Dy", "2i", 0.2141, 0.206, 0.0772], ["C", "2i", 0.0554, 0.8799, 0.2356], ["C", "2i", 0.0912, 0.5501, 0.9732], ["C", "2i", 0.1516, 0.7525, 0.4906], ["C", "2i", 0.1675, 0.0041, 0.3492], ["C", "2i", 0.2116, 0.9421, 0.4769], ["C", "2i", 0.3052, 0.0649, 0.5873], ["C", "2i", 0.3125, 0.292, 0.433], ["C", "2i", 0.3527, 0.2429, 0.5653], ["C", "2i", 0.4982, 0.0487, 0.9348], ["O", "2i", 0.0083, 0.9405, 0.1184], ["O", "2i", 0.0711, 0.684, 0.9109], ["O", "2i", 0.1844, 0.6814, 0.5994], ["O", "2i", 0.246, 0.4881, 0.9974], ["O", "2i", 0.4044, 0.1702, 0.9212], ["O", "2i", 0.4117, 0.0036, 0.1484], ["O", "2i", 0.474, 0.6105, 0.8081], ["N", "2i", 0.0003, 0.7103, 0.2503], ["N", "2i", 0.0528, 0.6539, 0.3747], ["N", "2i", 0.2229, 0.1768, 0.3268], ["H", "2i", -0.0133, 0.5224, 0.3809], ["H", "2i", 0.339, 0.0205, 0.6873], ["H", "2i", 0.3535, 0.43, 0.4114], ["H", "2i", 0.3794, 0.6603, 0.7449], ["H", "2i", 0.4185, 0.3426, 0.6494], ["H", "2i", 0.3975, 0.5545, 0.8731]], "relaxed_in": "r²SCAN+rVV10", "starting_structure": "a measured one from the Crystallography Open Database"}}, "ground_state": {"method": "r²SCAN+rVV10", "program": "our DFT code", "energy_above_hull_meV_per_atom": 174, "magnetic_order_without_4f_moments": "none"}, "notes_on_the_results": {"notes": ["The layer's gap comes out indirect, with its valence top at Γ and its conduction bottom at k = (0.5, 0), but by under 0.1 eV, too little for the method to settle.", "In HSE06, by our DFT code, at the same positions and without spin–orbit coupling, the layer's gap is 3.36 eV, direct or nearly so. The crystal's gap in HSE06 is 3.24 eV."]}, "run_times": {"this_property": ["Our DFT code, r²SCAN+rVV10 single point, 5 runs (52 atoms): from 12 s (36 k-points) to 18 s (12 k-points, cell with vacuum) on 16 vCPUs (AMD EPYC), summing to 69 s.", "Our DFT code, r²SCAN+rVV10 relaxation in a fixed cell, 5 runs (52 atoms, 12 k-points, cell with vacuum): from 25 s (11 steps) to 59 s (13 steps) on 16 vCPUs (AMD EPYC), summing to 3.6 min.", "Our DFT code, r²SCAN+rVV10 single point with band energies, 2 runs (52 atoms, 12 k-points, cell with vacuum): 39 s (bands at 48 k-points) and 48 s (bands at 44 k-points) on 16 vCPUs (AMD EPYC).", "Our DFT code, HSE06 single point with band energies, 2 runs (52 atoms): 4.3 min (24 k-points, bands at 1 k-point) and 11 min (9 k-points, bands at 2 k-points, cell with vacuum) on 32 vCPUs (AMD EPYC).", "Together these used 9.8 vCPU-hours."]}}